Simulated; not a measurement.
{"formula": "ScI3", "space_group": "R-3", "property": "point defect", "of": {"defect": "interstitial Cu"}, "method": {"name": "r²SCAN+rVV10 supercell at one k-point, searched from several starting structures in PBEsol, corrected for its size, and set against HSE06's band edges", "program": "VASP 6.6.1, with our DFT code for the band edges and the permittivity, and pydefect 0.10.1 for the correction", "known_error": "Twenty-nine levels of Ti to Cu, nearly all in tetrahedral semiconductors, were 0.2 eV from measured ones on average, but both in gaps of over 3.5 eV were 0.8 too high; formation energies were 0.5 eV off for Schottky and Frenkel pairs, nearly all in halides, and a like calculation of neutral oxygen vacancies was 0.8 eV off."}, "notes": ["Charges from +3 to −1 were calculated, in a supercell of 48 atoms whose images lie 12.9 Å apart. There, at one mean-value k-point, away from Γ, VASP relaxed twelve defect structures with PBEsol, and then, with r²SCAN+rVV10, the best at each charge that the defect held. A relaxation stops, often at its first step in the second functional, once it is predicted to gain under 4 meV more in the first or 8 meV in the second, and that gain is counted. One that runs out of steps may have up to 50 meV left. The size correction (after Kumagai and Oba) uses a static permittivity of 5.0 to 10.1 by axis.", "The remaining notes are on the crystal's structure and ground state.", "The gap of a halide in r²SCAN+rVV10 is typically 25 to 35% too narrow, by our tests.", "With spin–orbit coupling a gap in r²SCAN+rVV10 is usually too narrow, so it needn't be nearer the real one than the gap without."], "caution": "Some of these results are doubtful; see the notes after them.", "structure": {"cell": {"a": 7.173, "c": 20.402}, "sites": [["Sc", "6c", 0, 0, 0.1664], ["I", "18f", 0.0007, 0.3459, 0.4182]], "relaxed_in": "r²SCAN+rVV10", "starting_structure": "a calculated one from the Materials Cloud three-dimensional crystals database, as copied in the data set Massive Atomic Diversity"}, "values": {"host_band_gap_eV": 3.04, "stable_charges": [2, 1, 0], "further_charges_may_be_stable": true, "transition_levels": [{"charges": "+2/+1", "above_valence_band_eV": 0.18, "below_conduction_band_eV": 2.86}, {"charges": "+1/0", "above_valence_band_eV": 2.44, "below_conduction_band_eV": 0.6, "kind": "electron localised at the defect"}], "formation_energy_with_fermi_level_at_valence_band_top_eV": {"+2": -0.74, "+1": -0.57, "0": 1.88}, "formation_energy_with_fermi_level_in_mid_gap_eV": 0.95, "growth_for_these_energies": {"favours_the_defect": "most", "chemical_potentials_from_elements_at_0_K_eV": {"Cu": 0.0}, "in_equilibrium_with": ["elemental Cu"]}, "unpaired_electrons": {"+2": 1, "+1": 0, "0": 1}, "capture_of_a_carrier": {"charge_before": 0, "captures": "hole", "zero_phonon_line_eV": 2.44, "relaxation_energy_eV": 0.39, "mean_phonon_energy_meV": 22, "huang_rhys_factor": 17.9, "classical_barrier_to_nonradiative_capture_eV": 2.71, "emission_peak_if_radiative_eV": 2.06, "emission_width_at_300_K_eV": 0.34}}, "ground_state": {"method": "r²SCAN+rVV10", "program": "our DFT code", "energy_above_hull_meV_per_atom": 0, "magnetic_order": "none"}, "notes_on_the_results": {"notes": ["Aligned by the mean electrostatic potential, HSE06's valence-band top lies 0.31 eV below r²SCAN+rVV10's, and its conduction-band bottom 0.40 eV above r²SCAN+rVV10's, whose gap is 2.33 eV with the supercell's settings. These values leave out spin–orbit coupling, which narrows the ground state's gap by 0.35 eV. Unless it is said below, a deep level stays put while those edges move, so its depth changes by that edge's shift.", "At the level (+1/0) the electron is localised on a pair of Sc that were 4.10 Å apart. Its energy is taken from the orbital that it fills, in the distorted cell with that orbital empty, since r²SCAN would spread it out, and moves with the conduction-band bottom from r²SCAN to HSE06. It isn't known whether the defect can turn negative, since no starting structure put a second electron into the first one's distortion.", "At a charge of +1, it has 6 I at 2.87 to 2.91 Å. At a charge of +2, with one unpaired electron and 46% of the atoms' spin on one Cu, it has 6 I at 2.73 to 2.92 Å. At a charge of 0 the defect has the localised electron. It is shared by two Sc, which close from 4.10 to 3.71 Å and hold 48% and 39% of its orbital.", "At a charge of 0 the defect can capture a hole from the valence-band top, which frees 2.44 eV. The atoms then move, by 3.5 amu^½ Å in mass-weighted distance, and give 0.39 eV to phonons, so the emission peaks at 2.06 eV. Of that relaxation, 0.13 eV is the correction for the cell's size, mostly for the ions' polarisation beyond it. The motion and its forces are only those within the cell. By the forces that set off that motion, the phonons' mean energy is 22 meV, and so the Huang–Rhys factor is 18. That makes the band 0.22 eV wide at half its height in the cold, and 0.34 eV at 300 K. The two states' parabolas cross 2.7 eV up, which is the classical barrier to capture without light. Any error in HSE06's gap passes into these energies. Stiff modes rule the phonons' mean energy, so the Huang–Rhys factor is a lower bound. This isn't the light of a transition within Cu's own d or f shells, which wasn't calculated. In our tests in GaN, this method's emission peaks were 0.15 to 0.9 eV too low.", "Where Cu has a partly filled d or f shell, its levels are less sure, since r²SCAN misplaces such a shell. That near the valence-band top, and at so high a charge, (+2/+1) may not lie in the gap at all, given the error of the correction for the cell's size.", "By this method an electron also traps itself in the perfect crystal, by 0.18 eV, so no more than the rest of its depth binds it to the defect.", "With the Fermi level less than 0.57 eV above the valence-band top its energy is below zero, so it would form until it had pushed the Fermi level back.", "The level (+2/+1) lies inside r²SCAN's own valence band, and would leave the gap if it moved with that edge to HSE06's. Each charge's spin was chosen at a k-point that splits degenerate levels, and in PBEsol unless another came close there, so a higher one may be the true one. Only its likeliest places were calculated, so a lower one may have been missed. Only the nearest neighbours are listed, so longer bonds may be left out. HSE06 often makes so wide a gap too narrow, by a few tenths of an eV or, in the widest, by over 2 eV, so levels may lie further from one edge or both than is given, and one just inside the true gap may be missed. The edges' error also passes into the formation energies of charged states, and of those with a shallow or localised carrier."]}, "run_times": {"this_property": ["Our DFT code, r²SCAN single point, 2 runs (8 atoms): 8 s (50 k-points) and 11 s (162 k-points) on 4 vCPUs (AMD EPYC).", "Our DFT code, r²SCAN single point with band energies, 3 runs (8 atoms, 50 k-points): from 12 s (bands at 19 k-points) to 16 s (bands at 41 k-points) on 4 vCPUs (AMD EPYC), summing to 41 s.", "Our DFT code, HSE06 single point with band energies (8 atoms, 50 k-points, bands at 3 k-points): 2.4 min on 16 vCPUs (Intel Xeon).", "Our DFT code, r²SCAN single point with band energies (8 atoms, 4×4×4 k-mesh, bands at 4 k-points): 8 s on 4 vCPUs (Intel Xeon).", "Our DFT code, r²SCAN DFPT Γ-point phonons, permittivity and Born charges with their ground state (8 atoms, 4×4×4 k-mesh, further k-points of its own for the field's response): 45 s on 16 vCPUs (Intel Xeon).", "pydefect, finite-size charge corrections, 18 runs: 2 to 4 s each on 4 vCPUs, summing to 51 s.", "Its runs, timed or not, include those on the perfect crystal, and any on an element, but not those behind its hull of competing phases."]}}